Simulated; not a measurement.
{"material": "amorphous La₀.₇Y₀.₃O₁.₂₉N₀.₁₄ on 4H-SiC", "family": "amorphous insulators on GaN and silicon carbide", "design": {"channel": "4H-SiC", "host": "La", "guest": "Y", "share": 0.3, "nitrogen": 0.1}, "what": "one periodic stack of partly crystallised La₀.₇Y₀.₃O₁.₂₉N₀.₁₄ and 4H-SiC(0001), with two interfaces", "formula": "La25Y11C120H24N6O57Si120", "method": "Quenched from the melt with the learned potential PET-MAD, and partly relaxed in r²SCAN with the channel's inner planes held. The barriers use this stack's line-up, HSE06 edges for the channel, and dielectric-dependent PBE0 edges for the vibrating glass. The channel is two mirrored halves, whose backs are capped with hydrogen and face each other across a gap.", "check_against_measurements": {"summary": "Barriers for holes were compared with 18 photoemission values from three groups, mostly of simple oxides on GaN. A change of insulator within one group's values was 0.63 eV off, against 1.03 eV for predicting no change, but among the metal oxides alone it was hardly better than predicting no change. Barriers for electrons failed the same check (1.6 eV off, no better than no change), and oxynitrides, the interface's own dipole and the other properties are unchecked.", "properties": {"barrier for holes": {"bar": "missed, with an error in a change of 0.63 eV, where 0.5 was allowed and predicting no change gives 1.03", "least_change_taken_as_resolved": "0.65 eV"}}, "failed": {"barrier for electrons": "an error in a change of 1.63 eV, against a bar of 0.50 and 1.60 for predicting no change"}}, "known_limit": "Against 12 measured cases on GaN and SiC, ten of this method's conduction edges were within about 0.8 eV, as often high as low. MgO's was about 3 eV too low, and that of an oxide of Al and Ti 1.5 eV too high. So a change in the barrier for electrons between insulators was no better than predicting none.", "caveats": ["By our own rule, a cell is partly crystallised if its cations' strongest Bragg peak is over half a perfect crystal's. Glassy ones have 0.15 to 0.4 of it, and some lie between.", "The hybrid's gaps of these glasses can miss those of real films by about 2 eV either way. Silica's is 9.9 eV against a measured 8.9 (Afanas'ev and Stesmans, 2000), and MgO's barriers on GaN are 2.3 eV for holes and 0.1 for electrons, against a measured 1.2 and 2.8 (Supardan and colleagues, 2019)."], "caution": "Some of these results are doubtful; see the notes after them.", "quench_ps": 13.8, "partly_crystallised": true, "strongest_bragg_peak_of_the_cations": 0.549, "barriers_ev": {"electrons": -0.139, "holes": 0.646}, "r2scan_gap_at_one_k_point_ev": 1.587, "largest_force_left_ev_angstrom": 0.041, "structure_from_learned_potential": {"lattice_angstrom": [[9.228, 5.328, 0.0], [-9.228, 5.328, 0.0], [0.0, 0.0, 46.288]], "sites_fractional": [["Si", 0.9996, 0.5014, 0.5911], ["Si", 0.1648, 0.8383, 0.594], ["Si", 0.0012, 0.0026, 0.5934], ["Si", 0.1656, 0.3355, 0.5906], ["Si", 0.3336, 0.6649, 0.5957], ["Si", 0.3365, 0.1653, 0.5863], ["Si", 0.4971, 0.4953, 0.5919], ["Si", 0.6686, 0.8363, 0.5938], ["Si", 0.5045, 0.0012, 0.5941], ["Si", 0.6674, 0.332, 0.5933], ["Si", 0.8327, 0.6663, 0.5927], ["Si", 0.8374, 0.1699, 0.5919], ["C", 0.1686, 0.6702, 0.5797], ["C", 0.3366, 0.9982, 0.5783], ["C", 0.1677, 0.1675, 0.5782], ["C", 0.3338, 0.5007, 0.5785], ["C", 0.5004, 0.833, 0.58], ["C", 0.5033, 0.3338, 0.5776], ["C", 0.6649, 0.6662, 0.5796], ["C", 0.835, 0.001, 0.5789], ["C", 0.6676, 0.1667, 0.579], ["C", 0.8315, 0.4998, 0.5784], ["C", 0.998, 0.8348, 0.5788], ["C", 0.001, 0.3353, 0.5772], ["Si", 0.1675, 0.6677, 0.5386], ["Si", 0.3342, 0.999, 0.5375], ["Si", 0.1664, 0.1664, 0.5371], ["Si", 0.3335, 0.5011, 0.5379], ["Si", 0.4998, 0.8331, 0.5388], ["Si", 0.5011, 0.3336, 0.537], ["Si", 0.6663, 0.667, 0.5383], ["Si", 0.8332, 0.9995, 0.5381], ["Si", 0.6666, 0.1664, 0.5382], ["Si", 0.8329, 0.5, 0.5379], ["Si", 0.9992, 0.8332, 0.5382], ["Si", 0.0, 0.3338, 0.5372], ["C", 0.1667, 0.5, 0.5242], ["C", 0.3333, 0.8333, 0.5242], ["C", 0.1667, 1.0, 0.5242], ["C", 0.3333, 0.3333, 0.5242], ["C", 0.5, 0.6667, 0.5242], ["C", 0.5, 0.1667, 0.5242], ["C", 0.6667, 0.5, 0.5242], ["C", 0.8333, 0.8333, 0.5242], ["C", 0.6667, 1.0, 0.5242], ["C", 0.8333, 0.3333, 0.5242], ["C", 0.0, 0.6667, 0.5242], ["C", 0.0, 0.1667, 0.5242], ["Si", 0.1667, 0.5, 0.4832], ["Si", 0.3333, 0.8333, 0.4832], ["Si", 0.1667, 1.0, 0.4832], ["Si", 0.3333, 0.3333, 0.4832], ["Si", 0.5, 0.6667, 0.4832], ["Si", 0.5, 0.1667, 0.4832], ["Si", 0.6667, 0.5, 0.4832], ["Si", 0.8333, 0.8333, 0.4832], ["Si", 0.6667, 1.0, 0.4832], ["Si", 0.8333, 0.3333, 0.4832], ["Si", 0.0, 0.6667, 0.4832], ["Si", 0.0, 0.1667, 0.4832], ["C", 0.1667, 0.6667, 0.4696], ["C", 0.3333, 0.0, 0.4696], ["C", 0.1667, 0.1667, 0.4696], ["C", 0.3333, 0.5, 0.4696], ["C", 0.5, 0.8333, 0.4696], ["C", 0.5, 0.3333, 0.4696], ["C", 0.6667, 0.6667, 0.4696], ["C", 0.8333, 0.0, 0.4696], ["C", 0.6667, 0.1667, 0.4696], ["C", 0.8333, 0.5, 0.4696], ["C", 0.0, 0.8333, 0.4696], ["C", 0.0, 0.3333, 0.4696], ["Si", 0.1667, 0.6667, 0.4288], ["Si", 0.3333, 0.0, 0.4288], ["Si", 0.1667, 0.1667, 0.4288], ["Si", 0.3333, 0.5, 0.4288], ["Si", 0.5, 0.8333, 0.4288], ["Si", 0.5, 0.3333, 0.4288], ["Si", 0.6667, 0.6667, 0.4288], ["Si", 0.8333, 0.0, 0.4288], ["Si", 0.6667, 0.1667, 0.4288], ["Si", 0.8333, 0.5, 0.4288], ["Si", 0.0, 0.8333, 0.4288], ["Si", 0.0, 0.3333, 0.4288], ["C", 1.0, 0.5, 0.4154], ["C", 0.1667, 0.8333, 0.4154], ["C", 0.0, 0.0, 0.4154], ["C", 0.1667, 0.3333, 0.4154], ["C", 0.3333, 0.6667, 0.4154], ["C", 0.3333, 0.1667, 0.4154], ["C", 0.5, 0.5, 0.4154], ["C", 0.6667, 0.8333, 0.4154], ["C", 0.5, 1.0, 0.4154], ["C", 0.6667, 0.3333, 0.4154], ["C", 0.8333, 0.6667, 0.4154], ["C", 0.8333, 0.1667, 0.4154], ["Si", 1.0, 0.5, 0.3745], ["Si", 0.1667, 0.8333, 0.3745], ["Si", 0.0, 0.0, 0.3745], ["Si", 0.1667, 0.3333, 0.3745], ["Si", 0.3333, 0.6667, 0.3745], ["Si", 0.3333, 0.1667, 0.3745], ["Si", 0.5, 0.5, 0.3745], ["Si", 0.6667, 0.8333, 0.3745], ["Si", 0.5, 1.0, 0.3745], ["Si", 0.6667, 0.3333, 0.3745], ["Si", 0.8333, 0.6667, 0.3745], ["Si", 0.8333, 0.1667, 0.3745], ["C", 0.1667, 0.6667, 0.3608], ["C", 0.3333, 0.0, 0.3608], ["C", 0.1667, 0.1667, 0.3608], ["C", 0.3333, 0.5, 0.3608], ["C", 0.5, 0.8333, 0.3608], ["C", 0.5, 0.3333, 0.3608], ["C", 0.6667, 0.6667, 0.3608], ["C", 0.8333, 0.0, 0.3608], ["C", 0.6667, 0.1667, 0.3608], ["C", 0.8333, 0.5, 0.3608], ["C", 0.0, 0.8333, 0.3608], ["C", 0.0, 0.3333, 0.3608], ["H", 0.1667, 0.6667, 0.3377], ["H", 0.3333, 0.0, 0.3377], ["H", 0.1667, 0.1667, 0.3377], ["H", 0.3333, 0.5, 0.3377], ["H", 0.5, 0.8333, 0.3377], ["H", 0.5, 0.3333, 0.3377], ["H", 0.6667, 0.6667, 0.3377], ["H", 0.8333, 0.0, 0.3377], ["H", 0.6667, 0.1667, 0.3377], ["H", 0.8333, 0.5, 0.3377], ["H", 0.0, 0.8333, 0.3377], ["H", 0.0, 0.3333, 0.3377], ["Si", 0.9967, 0.4991, 0.9987], ["Si", 0.1684, 0.8288, 0.999], ["Si", 0.0015, 0.002, 0.0078], ["Si", 0.1674, 0.3396, 0.9966], ["Si", 0.3451, 0.6697, 0.0003], ["Si", 0.3333, 0.1615, 0.9981], ["Si", 0.4994, 0.4974, 0.9995], ["Si", 0.6698, 0.8402, 0.0007], ["Si", 0.4966, 0.9969, 0.0003], ["Si", 0.6669, 0.3336, 0.9987], ["Si", 0.828, 0.668, 0.999], ["Si", 0.8315, 0.1711, 1.0], ["C", 0.1694, 0.6638, 0.0125], ["C", 0.3299, 0.9974, 0.0135], ["C", 0.1694, 0.1704, 0.0119], ["C", 0.3343, 0.4983, 0.0133], ["C", 0.5038, 0.8366, 0.0149], ["C", 0.4982, 0.3301, 0.0125], ["C", 0.6641, 0.6679, 0.0134], ["C", 0.8363, 0.0053, 0.0143], ["C", 0.6644, 0.1668, 0.0136], ["C", 0.8323, 0.5026, 0.0128], ["C", 0.0, 0.8324, 0.0126], ["C", 0.0002, 0.335, 0.0128], ["Si", 0.1674, 0.6659, 0.0538], ["Si", 0.333, 0.9997, 0.0542], ["Si", 0.1682, 0.1686, 0.0544], ["Si", 0.3332, 0.4997, 0.054], ["Si", 0.5003, 0.8336, 0.0549], ["Si", 0.4998, 0.3325, 0.0538], ["Si", 0.6654, 0.666, 0.0542], ["Si", 0.8332, 0.0011, 0.0554], ["Si", 0.6662, 0.1672, 0.0542], ["Si", 0.8328, 0.5, 0.0538], ["Si", 0.0, 0.8322, 0.0548], ["Si", 0.0005, 0.3345, 0.0538], ["C", 0.1667, 0.5, 0.0679], ["C", 0.3333, 0.8333, 0.0679], ["C", 0.1667, 1.0, 0.0679], ["C", 0.3333, 0.3333, 0.0679], ["C", 0.5, 0.6667, 0.0679], ["C", 0.5, 0.1667, 0.0679], ["C", 0.6667, 0.5, 0.0679], ["C", 0.8333, 0.8333, 0.0679], ["C", 0.6667, 1.0, 0.0679], ["C", 0.8333, 0.3333, 0.0679], ["C", 0.0, 0.6667, 0.0679], ["C", 0.0, 0.1667, 0.0679], ["Si", 0.1667, 0.5, 0.1088], ["Si", 0.3333, 0.8333, 0.1088], ["Si", 0.1667, 1.0, 0.1088], ["Si", 0.3333, 0.3333, 0.1088], ["Si", 0.5, 0.6667, 0.1088], ["Si", 0.5, 0.1667, 0.1088], ["Si", 0.6667, 0.5, 0.1088], ["Si", 0.8333, 0.8333, 0.1088], ["Si", 0.6667, 1.0, 0.1088], ["Si", 0.8333, 0.3333, 0.1088], ["Si", 0.0, 0.6667, 0.1088], ["Si", 0.0, 0.1667, 0.1088], ["C", 0.1667, 0.6667, 0.1224], ["C", 0.3333, 0.0, 0.1224], ["C", 0.1667, 0.1667, 0.1224], ["C", 0.3333, 0.5, 0.1224], ["C", 0.5, 0.8333, 0.1224], ["C", 0.5, 0.3333, 0.1224], ["C", 0.6667, 0.6667, 0.1224], ["C", 0.8333, 0.0, 0.1224], ["C", 0.6667, 0.1667, 0.1224], ["C", 0.8333, 0.5, 0.1224], ["C", 0.0, 0.8333, 0.1224], ["C", 0.0, 0.3333, 0.1224], ["Si", 0.1667, 0.6667, 0.1632], ["Si", 0.3333, 0.0, 0.1632], ["Si", 0.1667, 0.1667, 0.1632], ["Si", 0.3333, 0.5, 0.1632], ["Si", 0.5, 0.8333, 0.1632], ["Si", 0.5, 0.3333, 0.1632], ["Si", 0.6667, 0.6667, 0.1632], ["Si", 0.8333, 0.0, 0.1632], ["Si", 0.6667, 0.1667, 0.1632], ["Si", 0.8333, 0.5, 0.1632], ["Si", 0.0, 0.8333, 0.1632], ["Si", 0.0, 0.3333, 0.1632], ["C", 1.0, 0.5, 0.1767], ["C", 0.1667, 0.8333, 0.1767], ["C", 0.0, 0.0, 0.1767], ["C", 0.1667, 0.3333, 0.1767], ["C", 0.3333, 0.6667, 0.1767], ["C", 0.3333, 0.1667, 0.1767], ["C", 0.5, 0.5, 0.1767], ["C", 0.6667, 0.8333, 0.1767], ["C", 0.5, 1.0, 0.1767], ["C", 0.6667, 0.3333, 0.1767], ["C", 0.8333, 0.6667, 0.1767], ["C", 0.8333, 0.1667, 0.1767], ["Si", 1.0, 0.5, 0.2176], ["Si", 0.1667, 0.8333, 0.2176], ["Si", 0.0, 0.0, 0.2176], ["Si", 0.1667, 0.3333, 0.2176], ["Si", 0.3333, 0.6667, 0.2176], ["Si", 0.3333, 0.1667, 0.2176], ["Si", 0.5, 0.5, 0.2176], ["Si", 0.6667, 0.8333, 0.2176], ["Si", 0.5, 1.0, 0.2176], ["Si", 0.6667, 0.3333, 0.2176], ["Si", 0.8333, 0.6667, 0.2176], ["Si", 0.8333, 0.1667, 0.2176], ["C", 0.1667, 0.6667, 0.2312], ["C", 0.3333, 0.0, 0.2312], ["C", 0.1667, 0.1667, 0.2312], ["C", 0.3333, 0.5, 0.2312], ["C", 0.5, 0.8333, 0.2312], ["C", 0.5, 0.3333, 0.2312], ["C", 0.6667, 0.6667, 0.2312], ["C", 0.8333, 0.0, 0.2312], ["C", 0.6667, 0.1667, 0.2312], ["C", 0.8333, 0.5, 0.2312], ["C", 0.0, 0.8333, 0.2312], ["C", 0.0, 0.3333, 0.2312], ["H", 0.1667, 0.6667, 0.2543], ["H", 0.3333, 0.0, 0.2543], ["H", 0.1667, 0.1667, 0.2543], ["H", 0.3333, 0.5, 0.2543], ["H", 0.5, 0.8333, 0.2543], ["H", 0.5, 0.3333, 0.2543], ["H", 0.6667, 0.6667, 0.2543], ["H", 0.8333, 0.0, 0.2543], ["H", 0.6667, 0.1667, 0.2543], ["H", 0.8333, 0.5, 0.2543], ["H", 0.0, 0.8333, 0.2543], ["H", 0.0, 0.3333, 0.2543], ["O", 0.8303, 0.663, 0.6282], ["La", 0.1903, 0.9361, 0.9231], ["N", 0.3314, 0.6526, 0.6327], ["O", 0.1052, 0.881, 0.7296], ["O", 0.6889, 0.8665, 0.9665], ["O", 0.5932, 0.3709, 0.8261], ["O", 0.8703, 0.3227, 0.6834], ["O", 0.8469, 0.7007, 0.8283], ["O", 0.3788, 0.6783, 0.9657], ["O", 0.3117, 0.1022, 0.8175], ["N", 0.7644, 0.053, 0.9015], ["O", 0.1105, 0.6897, 0.7991], ["La", 0.3333, 0.3186, 0.9304], ["O", 0.8859, 0.011, 0.8485], ["O", 0.5999, 0.101, 0.7165], ["N", 0.1728, 0.3474, 0.9599], ["O", 0.0989, 0.9387, 0.8715], ["Y", 0.3545, 0.0582, 0.7221], ["La", 0.3312, 0.6773, 0.796], ["La", 0.9934, 0.8482, 0.6612], ["O", 0.8897, 0.4733, 0.8508], ["Y", 0.9731, 0.2082, 0.9313], ["O", 0.7543, 0.6044, 0.685], ["La", 0.13, 0.6822, 0.7249], ["Y", 0.7542, 0.6442, 0.7316], ["O", 0.6143, 0.3424, 0.8986], ["La", 0.2931, 0.418, 0.7306], ["Y", 0.8274, 0.4767, 0.6575], ["Y", 0.2543, 0.4697, 0.8677], ["La", 0.8357, 0.4812, 0.7999], ["La", 0.5718, 0.0907, 0.7945], ["O", 0.5349, 0.5277, 0.7459], ["La", 0.8561, 0.2338, 0.8563], ["O", 0.0219, 0.2605, 0.7409], ["O", 0.5744, 0.8718, 0.7823], ["O", 0.3103, 0.4368, 0.6803], ["O", 0.3131, 0.6427, 0.7429], ["O", 0.2805, 0.1884, 0.7485], ["O", 0.0171, 0.0223, 0.6285], ["O", 0.6145, 0.2914, 0.7665], ["Y", 0.0436, 0.27, 0.7898], ["O", 0.3543, 0.8648, 0.7004], ["O", 0.1593, 0.3268, 0.6258], ["La", 0.6573, 0.5566, 0.8595], ["O", 0.086, 0.6394, 0.6766], ["O", 0.1598, 0.8116, 0.9642], ["La", 0.4417, 0.3379, 0.7855], ["O", 0.8834, 0.5408, 0.7443], ["La", 0.54, 0.8625, 0.7305], ["La", 0.1918, 0.5947, 0.9342], ["O", 0.2774, 0.4419, 0.787], ["O", 0.0938, 0.3077, 0.838], ["O", 0.4054, 0.6111, 0.9051], ["Y", 0.3155, 0.8293, 0.6541], ["O", 0.2839, 0.6807, 0.85], ["Y", 0.131, 0.1184, 0.8425], ["O", 0.0575, 0.6877, 0.9071], ["O", 0.6607, 0.3301, 0.6283], ["La", 0.7768, 0.8628, 0.8071], ["O", 0.1972, 0.0826, 0.6871], ["N", 0.167, 0.8683, 0.6298], ["O", 0.8612, 0.8317, 0.7612], ["O", 0.3249, 0.1507, 0.9625], ["O", 0.6745, 0.8417, 0.6294], ["O", 0.4805, 0.985, 0.9658], ["La", 0.7221, 0.0707, 0.6646], ["O", 0.0689, 0.0765, 0.9203], ["O", 0.5075, 0.0012, 0.6297], ["O", 0.9903, 0.4906, 0.626], ["La", 0.6169, 0.1299, 0.9319], ["N", 0.8324, 0.2568, 0.7987], ["Y", 0.8855, 0.9281, 0.8911], ["La", 0.5692, 0.6466, 0.6601], ["O", 0.5033, 0.4936, 0.9636], ["O", 0.0364, 0.0646, 0.797], ["La", 0.5172, 0.8543, 0.8723], ["La", 0.142, 0.9188, 0.7821], ["Y", 0.5839, 0.6929, 0.9389], ["O", 0.3574, 0.9445, 0.7623], ["O", 0.5665, 0.6998, 0.8407], ["La", 0.8193, 0.5303, 0.9297], ["O", 0.5899, 0.0625, 0.8446], ["O", 0.8203, 0.1698, 0.9651], ["O", 0.8466, 0.1761, 0.6265], ["O", 0.985, 0.4955, 0.9632], ["La", 0.8064, 0.2945, 0.7334], ["La", 0.2803, 0.2289, 0.6488], ["La", 0.0712, 0.7079, 0.8547], ["O", 0.4852, 0.4686, 0.6269], ["La", 0.985, 0.0252, 0.7273], ["O", 0.8184, 0.677, 0.9641], ["La", 0.4594, 0.1771, 0.8629], ["Y", 0.1374, 0.4709, 0.6566], ["N", 0.7538, 0.9001, 0.7005], ["O", 0.6699, 0.3355, 0.9634], ["O", 0.4081, 0.9842, 0.898], ["O", 0.3202, 0.2999, 0.8723], ["O", 0.7401, 0.6985, 0.9039], ["O", 0.0782, 0.3888, 0.8992]]}, "structure_after_r2scan": {"lattice_angstrom": [[9.228, 5.328, 0.0], [-9.228, 5.328, 0.0], [0.0, 0.0, 46.288]], "sites_fractional": [["Si", 0.9992, 0.5003, 0.591], ["Si", 0.1641, 0.8359, 0.5933], ["Si", 0.0007, 0.0014, 0.5934], ["Si", 0.1658, 0.3363, 0.5904], ["Si", 0.3333, 0.6648, 0.5954], ["Si", 0.3349, 0.1642, 0.5821], ["Si", 0.4968, 0.4973, 0.592], ["Si", 0.6687, 0.8372, 0.5934], ["Si", 0.5052, 0.0012, 0.5936], ["Si", 0.6672, 0.3306, 0.5936], ["Si", 0.8322, 0.6664, 0.5931], ["Si", 0.8376, 0.1695, 0.5919], ["C", 0.1679, 0.6689, 0.5794], ["C", 0.3364, 0.9981, 0.5783], ["C", 0.1675, 0.167, 0.5782], ["C", 0.3338, 0.5008, 0.5783], ["C", 0.5002, 0.8332, 0.5798], ["C", 0.5021, 0.3331, 0.5781], ["C", 0.6651, 0.6666, 0.5798], ["C", 0.8356, 0.0013, 0.5789], ["C", 0.668, 0.1668, 0.579], ["C", 0.8309, 0.4996, 0.5788], ["C", 0.9976, 0.834, 0.5789], ["C", 0.0008, 0.3347, 0.5772], ["Si", 0.167, 0.6671, 0.5385], ["Si", 0.3342, 0.9984, 0.5368], ["Si", 0.1658, 0.1664, 0.5366], ["Si", 0.3335, 0.5016, 0.5379], ["Si", 0.5001, 0.8331, 0.5387], ["Si", 0.5014, 0.3341, 0.5367], ["Si", 0.6663, 0.6673, 0.5384], ["Si", 0.8332, 0.9993, 0.5382], ["Si", 0.6672, 0.1665, 0.5382], ["Si", 0.833, 0.4999, 0.5381], ["Si", 0.9985, 0.8325, 0.5382], ["Si", 0.0001, 0.334, 0.5373], ["C", 0.1667, 0.5, 0.5242], ["C", 0.3333, 0.8333, 0.5242], ["C", 0.1667, 1.0, 0.5242], ["C", 0.3333, 0.3333, 0.5242], ["C", 0.5, 0.6667, 0.5242], ["C", 0.5, 0.1667, 0.5242], ["C", 0.6667, 0.5, 0.5242], ["C", 0.8333, 0.8333, 0.5242], ["C", 0.6667, 1.0, 0.5242], ["C", 0.8333, 0.3333, 0.5242], ["C", 0.0, 0.6667, 0.5242], ["C", 0.0, 0.1667, 0.5242], ["Si", 0.1667, 0.5, 0.4832], ["Si", 0.3333, 0.8333, 0.4832], ["Si", 0.1667, 1.0, 0.4832], ["Si", 0.3333, 0.3333, 0.4832], ["Si", 0.5, 0.6667, 0.4832], ["Si", 0.5, 0.1667, 0.4832], ["Si", 0.6667, 0.5, 0.4832], ["Si", 0.8333, 0.8333, 0.4832], ["Si", 0.6667, 1.0, 0.4832], ["Si", 0.8333, 0.3333, 0.4832], ["Si", 0.0, 0.6667, 0.4832], ["Si", 0.0, 0.1667, 0.4832], ["C", 0.1667, 0.6667, 0.4696], ["C", 0.3333, 0.0, 0.4696], ["C", 0.1667, 0.1667, 0.4696], ["C", 0.3333, 0.5, 0.4696], ["C", 0.5, 0.8333, 0.4696], ["C", 0.5, 0.3333, 0.4696], ["C", 0.6667, 0.6667, 0.4696], ["C", 0.8333, 0.0, 0.4696], ["C", 0.6667, 0.1667, 0.4696], ["C", 0.8333, 0.5, 0.4696], ["C", 0.0, 0.8333, 0.4696], ["C", 0.0, 0.3333, 0.4696], ["Si", 0.1667, 0.6667, 0.4288], ["Si", 0.3333, 0.0, 0.4288], ["Si", 0.1667, 0.1667, 0.4288], ["Si", 0.3333, 0.5, 0.4288], ["Si", 0.5, 0.8333, 0.4288], ["Si", 0.5, 0.3333, 0.4288], ["Si", 0.6667, 0.6667, 0.4288], ["Si", 0.8333, 0.0, 0.4288], ["Si", 0.6667, 0.1667, 0.4288], ["Si", 0.8333, 0.5, 0.4288], ["Si", 0.0, 0.8333, 0.4288], ["Si", 0.0, 0.3333, 0.4288], ["C", 1.0, 0.5, 0.4154], ["C", 0.1667, 0.8333, 0.4154], ["C", 0.0, 0.0, 0.4154], ["C", 0.1667, 0.3333, 0.4154], ["C", 0.3333, 0.6667, 0.4154], ["C", 0.3333, 0.1667, 0.4154], ["C", 0.5, 0.5, 0.4154], ["C", 0.6667, 0.8333, 0.4154], ["C", 0.5, 1.0, 0.4154], ["C", 0.6667, 0.3333, 0.4154], ["C", 0.8333, 0.6667, 0.4154], ["C", 0.8333, 0.1667, 0.4154], ["Si", 1.0, 0.5, 0.3745], ["Si", 0.1667, 0.8333, 0.3745], ["Si", 0.0, 0.0, 0.3745], ["Si", 0.1667, 0.3333, 0.3745], ["Si", 0.3333, 0.6667, 0.3745], ["Si", 0.3333, 0.1667, 0.3745], ["Si", 0.5, 0.5, 0.3745], ["Si", 0.6667, 0.8333, 0.3745], ["Si", 0.5, 1.0, 0.3745], ["Si", 0.6667, 0.3333, 0.3745], ["Si", 0.8333, 0.6667, 0.3745], ["Si", 0.8333, 0.1667, 0.3745], ["C", 0.1667, 0.6667, 0.3608], ["C", 0.3333, 0.0, 0.3608], ["C", 0.1667, 0.1667, 0.3608], ["C", 0.3333, 0.5, 0.3608], ["C", 0.5, 0.8333, 0.3608], ["C", 0.5, 0.3333, 0.3608], ["C", 0.6667, 0.6667, 0.3608], ["C", 0.8333, 0.0, 0.3608], ["C", 0.6667, 0.1667, 0.3608], ["C", 0.8333, 0.5, 0.3608], ["C", 0.0, 0.8333, 0.3608], ["C", 0.0, 0.3333, 0.3608], ["H", 0.1667, 0.6667, 0.3377], ["H", 0.3333, 0.0, 0.3377], ["H", 0.1667, 0.1667, 0.3377], ["H", 0.3333, 0.5, 0.3377], ["H", 0.5, 0.8333, 0.3377], ["H", 0.5, 0.3333, 0.3377], ["H", 0.6667, 0.6667, 0.3377], ["H", 0.8333, 0.0, 0.3377], ["H", 0.6667, 0.1667, 0.3377], ["H", 0.8333, 0.5, 0.3377], ["H", 0.0, 0.8333, 0.3377], ["H", 0.0, 0.3333, 0.3377], ["Si", 0.9957, 0.4978, 0.999], ["Si", 0.1671, 0.8275, 0.9994], ["Si", 0.0004, 0.0005, 0.0075], ["Si", 0.1659, 0.3375, 0.9969], ["Si", 0.3437, 0.6686, 0.0003], ["Si", 0.3321, 0.1603, 0.9984], ["Si", 0.498, 0.4957, 0.9998], ["Si", 0.6688, 0.8389, 0.0009], ["Si", 0.4946, 0.9953, 0.0005], ["Si", 0.6657, 0.332, 0.9989], ["Si", 0.8269, 0.667, 0.9992], ["Si", 0.8301, 0.1694, 0.0002], ["C", 0.1685, 0.6627, 0.0126], ["C", 0.3288, 0.9964, 0.0138], ["C", 0.1682, 0.1688, 0.0121], ["C", 0.3332, 0.4974, 0.0134], ["C", 0.5025, 0.8354, 0.0149], ["C", 0.4976, 0.3292, 0.0126], ["C", 0.663, 0.6666, 0.0135], ["C", 0.8354, 0.0039, 0.0144], ["C", 0.6631, 0.1652, 0.0136], ["C", 0.8314, 0.5016, 0.0129], ["C", 0.9989, 0.8312, 0.0129], ["C", 0.9989, 0.3336, 0.013], ["Si", 0.1675, 0.6656, 0.0537], ["Si", 0.3328, 0.9995, 0.0542], ["Si", 0.1677, 0.168, 0.0545], ["Si", 0.3329, 0.4994, 0.0539], ["Si", 0.5, 0.8332, 0.0547], ["Si", 0.4997, 0.3321, 0.0537], ["Si", 0.665, 0.6657, 0.0542], ["Si", 0.8332, 0.0009, 0.0554], ["Si", 0.6659, 0.1669, 0.0541], ["Si", 0.8325, 0.4998, 0.0538], ["Si", 0.9998, 0.8322, 0.0548], ["Si", 0.0003, 0.3341, 0.0537], ["C", 0.1667, 0.5, 0.0679], ["C", 0.3333, 0.8333, 0.0679], ["C", 0.1667, 1.0, 0.0679], ["C", 0.3333, 0.3333, 0.0679], ["C", 0.5, 0.6667, 0.0679], ["C", 0.5, 0.1667, 0.0679], ["C", 0.6667, 0.5, 0.0679], ["C", 0.8333, 0.8333, 0.0679], ["C", 0.6667, 1.0, 0.0679], ["C", 0.8333, 0.3333, 0.0679], ["C", 0.0, 0.6667, 0.0679], ["C", 0.0, 0.1667, 0.0679], ["Si", 0.1667, 0.5, 0.1088], ["Si", 0.3333, 0.8333, 0.1088], ["Si", 0.1667, 1.0, 0.1088], ["Si", 0.3333, 0.3333, 0.1088], ["Si", 0.5, 0.6667, 0.1088], ["Si", 0.5, 0.1667, 0.1088], ["Si", 0.6667, 0.5, 0.1088], ["Si", 0.8333, 0.8333, 0.1088], ["Si", 0.6667, 1.0, 0.1088], ["Si", 0.8333, 0.3333, 0.1088], ["Si", 0.0, 0.6667, 0.1088], ["Si", 0.0, 0.1667, 0.1088], ["C", 0.1667, 0.6667, 0.1224], ["C", 0.3333, 0.0, 0.1224], ["C", 0.1667, 0.1667, 0.1224], ["C", 0.3333, 0.5, 0.1224], ["C", 0.5, 0.8333, 0.1224], ["C", 0.5, 0.3333, 0.1224], ["C", 0.6667, 0.6667, 0.1224], ["C", 0.8333, 0.0, 0.1224], ["C", 0.6667, 0.1667, 0.1224], ["C", 0.8333, 0.5, 0.1224], ["C", 0.0, 0.8333, 0.1224], ["C", 0.0, 0.3333, 0.1224], ["Si", 0.1667, 0.6667, 0.1632], ["Si", 0.3333, 0.0, 0.1632], ["Si", 0.1667, 0.1667, 0.1632], ["Si", 0.3333, 0.5, 0.1632], ["Si", 0.5, 0.8333, 0.1632], ["Si", 0.5, 0.3333, 0.1632], ["Si", 0.6667, 0.6667, 0.1632], ["Si", 0.8333, 0.0, 0.1632], ["Si", 0.6667, 0.1667, 0.1632], ["Si", 0.8333, 0.5, 0.1632], ["Si", 0.0, 0.8333, 0.1632], ["Si", 0.0, 0.3333, 0.1632], ["C", 1.0, 0.5, 0.1767], ["C", 0.1667, 0.8333, 0.1767], ["C", 0.0, 0.0, 0.1767], ["C", 0.1667, 0.3333, 0.1767], ["C", 0.3333, 0.6667, 0.1767], ["C", 0.3333, 0.1667, 0.1767], ["C", 0.5, 0.5, 0.1767], ["C", 0.6667, 0.8333, 0.1767], ["C", 0.5, 1.0, 0.1767], ["C", 0.6667, 0.3333, 0.1767], ["C", 0.8333, 0.6667, 0.1767], ["C", 0.8333, 0.1667, 0.1767], ["Si", 1.0, 0.5, 0.2176], ["Si", 0.1667, 0.8333, 0.2176], ["Si", 0.0, 0.0, 0.2176], ["Si", 0.1667, 0.3333, 0.2176], ["Si", 0.3333, 0.6667, 0.2176], ["Si", 0.3333, 0.1667, 0.2176], ["Si", 0.5, 0.5, 0.2176], ["Si", 0.6667, 0.8333, 0.2176], ["Si", 0.5, 1.0, 0.2176], ["Si", 0.6667, 0.3333, 0.2176], ["Si", 0.8333, 0.6667, 0.2176], ["Si", 0.8333, 0.1667, 0.2176], ["C", 0.1667, 0.6667, 0.2312], ["C", 0.3333, 0.0, 0.2312], ["C", 0.1667, 0.1667, 0.2312], ["C", 0.3333, 0.5, 0.2312], ["C", 0.5, 0.8333, 0.2312], ["C", 0.5, 0.3333, 0.2312], ["C", 0.6667, 0.6667, 0.2312], ["C", 0.8333, 0.0, 0.2312], ["C", 0.6667, 0.1667, 0.2312], ["C", 0.8333, 0.5, 0.2312], ["C", 0.0, 0.8333, 0.2312], ["C", 0.0, 0.3333, 0.2312], ["H", 0.1667, 0.6667, 0.2543], ["H", 0.3333, 0.0, 0.2543], ["H", 0.1667, 0.1667, 0.2543], ["H", 0.3333, 0.5, 0.2543], ["H", 0.5, 0.8333, 0.2543], ["H", 0.5, 0.3333, 0.2543], ["H", 0.6667, 0.6667, 0.2543], ["H", 0.8333, 0.0, 0.2543], ["H", 0.6667, 0.1667, 0.2543], ["H", 0.8333, 0.5, 0.2543], ["H", 0.0, 0.8333, 0.2543], ["H", 0.0, 0.3333, 0.2543], ["O", 0.8298, 0.6657, 0.629], ["La", 0.1912, 0.9303, 0.9241], ["N", 0.3293, 0.6529, 0.6324], ["O", 0.0975, 0.8774, 0.7288], ["O", 0.6879, 0.8641, 0.9666], ["O", 0.5882, 0.3549, 0.8272], ["O", 0.8604, 0.3174, 0.6837], ["O", 0.8366, 0.6858, 0.8281], ["O", 0.3764, 0.6753, 0.9655], ["O", 0.3033, 0.0898, 0.8177], ["N", 0.7602, 0.042, 0.9022], ["O", 0.1067, 0.6826, 0.8002], ["La", 0.3293, 0.3159, 0.9307], ["O", 0.8779, 0.9978, 0.8494], ["O", 0.592, 0.0958, 0.7199], ["N", 0.1694, 0.3428, 0.96], ["O", 0.0962, 0.9309, 0.8721], ["Y", 0.3504, 0.0535, 0.7224], ["La", 0.3243, 0.6687, 0.7964], ["La", 0.0092, 0.8539, 0.6609], ["O", 0.8883, 0.4635, 0.8516], ["Y", 0.969, 0.1973, 0.9319], ["O", 0.7454, 0.5874, 0.6862], ["La", 0.1264, 0.679, 0.7246], ["Y", 0.7415, 0.6202, 0.7328], ["O", 0.6122, 0.3306, 0.899], ["La", 0.2828, 0.403, 0.731], ["Y", 0.8293, 0.4756, 0.6574], ["Y", 0.251, 0.4603, 0.8673], ["La", 0.8325, 0.474, 0.8009], ["La", 0.5698, 0.0859, 0.7942], ["O", 0.5228, 0.5116, 0.7464], ["La", 0.8513, 0.2228, 0.8567], ["O", 0.0116, 0.2424, 0.7413], ["O", 0.5688, 0.8628, 0.7829], ["O", 0.2991, 0.4198, 0.6803], ["O", 0.303, 0.6295, 0.7421], ["O", 0.2753, 0.1777, 0.7502], ["O", 0.021, 0.0216, 0.6284], ["O", 0.617, 0.2977, 0.7675], ["Y", 0.0376, 0.2568, 0.7903], ["O", 0.3514, 0.8607, 0.7005], ["O", 0.161, 0.3266, 0.6255], ["La", 0.6469, 0.5414, 0.8604], ["O", 0.0834, 0.6391, 0.6759], ["O", 0.1556, 0.8079, 0.9648], ["La", 0.4338, 0.3286, 0.7869], ["O", 0.8852, 0.5348, 0.7453], ["La", 0.5293, 0.8521, 0.7312], ["La", 0.1879, 0.5835, 0.9342], ["O", 0.2688, 0.4323, 0.7873], ["O", 0.0884, 0.2954, 0.8382], ["O", 0.4015, 0.5967, 0.9055], ["Y", 0.3173, 0.8286, 0.6541], ["O", 0.2792, 0.6724, 0.8506], ["Y", 0.1251, 0.1071, 0.843], ["O", 0.0545, 0.6797, 0.9078], ["O", 0.6577, 0.3278, 0.6287], ["La", 0.7663, 0.8477, 0.808], ["O", 0.2214, 0.084, 0.6853], ["N", 0.1708, 0.8661, 0.6291], ["O", 0.8409, 0.8144, 0.7605], ["O", 0.3232, 0.1492, 0.9628], ["O", 0.6761, 0.8457, 0.6289], ["O", 0.4754, 0.982, 0.966], ["La", 0.7151, 0.0702, 0.6636], ["O", 0.0651, 0.0663, 0.9211], ["O", 0.5049, 0.0016, 0.6293], ["O", 0.9905, 0.4888, 0.6258], ["La", 0.6147, 0.1246, 0.9324], ["N", 0.8279, 0.2451, 0.7987], ["Y", 0.8825, 0.9177, 0.8919], ["La", 0.5927, 0.6572, 0.6603], ["O", 0.5012, 0.4904, 0.9638], ["O", 0.0258, 0.0497, 0.7977], ["La", 0.515, 0.8441, 0.8725], ["La", 0.137, 0.9099, 0.7824], ["Y", 0.5824, 0.6893, 0.9395], ["O", 0.3477, 0.9287, 0.7624], ["O", 0.5541, 0.6808, 0.8403], ["La", 0.8159, 0.5258, 0.9306], ["O", 0.5833, 0.0486, 0.844], ["O", 0.819, 0.1672, 0.9653], ["O", 0.8471, 0.1765, 0.6266], ["O", 0.9839, 0.4932, 0.9634], ["La", 0.8038, 0.2885, 0.7339], ["La", 0.2934, 0.2408, 0.649], ["La", 0.0677, 0.6986, 0.8557], ["O", 0.4877, 0.4729, 0.627], ["La", 0.9621, 0.0043, 0.7278], ["O", 0.8157, 0.6759, 0.9642], ["La", 0.4537, 0.163, 0.8632], ["Y", 0.1408, 0.4712, 0.6558], ["N", 0.7377, 0.8899, 0.6989], ["O", 0.6689, 0.3324, 0.9636], ["O", 0.4081, 0.9738, 0.8985], ["O", 0.3196, 0.2929, 0.8715], ["O", 0.7339, 0.6884, 0.904], ["O", 0.0765, 0.3756, 0.8994]]}, "definitions": "The barrier for holes is the channel's valence edge less the insulator's, and that for electrons is the insulator's conduction edge less the channel's. By our own rule, the glass's valence edge passes over one filled level for every 20 anions, which in oxides usually puts it 0.2 to 0.7 eV under the highest, and with nitrogen can put it further. Its conduction edge passes over up to as many empty levels that are spread over fewer than ten atoms.", "notes_on_the_results": {"caveats": ["Half or more of this design's stacks partly crystallised, so its mean barriers aren't those of a wholly amorphous insulator."]}, "run_times": ["r²SCAN and HSE06 on the channel's crystal (8 atoms): 8 s on 16 vCPUs (Intel Xeon).", "melt, quench and vibrations of the glass with PET-MAD, 6 runs (97 atoms): 717 to 2,381 s each on 4 vCPUs (AMD EPYC, Intel Xeon).", "r²SCAN relaxation of the glass in the DFT code, 6 runs (97 atoms): 294 to 892 s each on 16 vCPUs (AMD EPYC, Intel Xeon).", "levels of the glass in the DFT code, once with HSE06 and twice with dielectric-dependent PBE0, 6 runs (97 atoms): 298 to 905 s each on 16 vCPUs (AMD EPYC, Intel Xeon).", "melt and quench of the insulator on the channel with PET-MAD, 10 runs (267 atoms): 892 to 1,541 s each on 16 vCPUs (AMD EPYC, Intel Xeon).", "r²SCAN relaxation of the stack in the DFT code, 10 runs (363 atoms): 247 to 696 s each on 16 vCPUs (AMD EPYC, Intel Xeon)."]}